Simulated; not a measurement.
{"formula": "MnFeCo2Ir2Ga2", "space_group": "P-4m2", "property": "relaxed structure and formation energy", "method": {"name": "r²SCAN", "program": "dft", "known_error": "On magnetic metals in our tests, it missed measured formation enthalpies by 0.08 eV per atom and volumes by 2% on average. Its competing phases and elements may have used any of our builds. Put on one zero, their energies agreed within 0.13 meV per atom in nine of ten, but about one magnetic run in fifty ended in another state."}, "notes": ["A learned potential took the relaxation's first steps, and DFT finished it. No distortion of lower symmetry was looked for, except any that an order of spins or orbitals brings, so the crystal may be unstable against one.", "The values with spin–orbit coupling rest on a further run, with no atom moved and the spins started along c. All the others leave it out.", "The hull is built from a list of measured and predicted phases of these elements, in the same method. Most of those were relaxed by a learned potential and then loosely by DFT, which in a few left the potential's cell as it was.", "In our tests the cohesive energies of 22 transition metals missed by 0.4 eV per atom on average, and a compound carries its elements' errors in proportion.", "The states at the Fermi level are averaged over about 0.1 eV.", "A label such as Ga1 counts that element's sites, in the structure's order.", "Our list of phases has no other structure of this formula, so none was compared.", "r²SCAN puts the magnetic metals Cr, Fe and Co too low in energy beside many of their compounds, so one that has been made can seem unstable, most of all where that element is among its competing phases. In our tests, the formation energies of CoSb, Co₂P, Zr₂Co, HfCo₂, FeGe, FeSi and Cr₃Si lay about 0.1 to 0.2 eV per atom above measured ones, but those of Pt's alloys with Cr or Fe (CrPt₃, FePt, FePt₃ and Fe₃Pt) lay about as far below.", "r²SCAN can give a metal moments that are too large, or that the real one lacks, and can choose the wrong order."], "values": {"formation_energy_eV_per_atom": -0.385, "energy_above_hull_meV_per_atom": 0, "cohesive_energy_eV_per_atom": 5.04, "band_gap_eV": 0.0, "states_at_fermi_level_per_eV_per_atom": 0.29, "unenhanced_sommerfeld_coefficient_mJ_per_K2_per_mol_of_atoms": 0.68, "density_g_per_cm3": 12.18, "volume_Å3_per_atom": 12.82, "magnetic_order": "ferromagnetic", "kind_of_order_is_decided_in_this_method": true, "net_moment_μB_per_formula_unit": 9.41, "formation_energy_with_spin_orbit_eV_per_atom": -0.376, "band_gap_with_spin_orbit_eV": 0.0, "states_at_fermi_level_with_spin_orbit_per_eV_per_atom": 0.3, "dimensions_of_bonding": 3, "is_polar": false, "nearest_neighbours_Å": {"Co–Ga": 2.54, "Fe–Co": 2.54, "Fe–Ir": 2.55, "Ir–Ga": 2.55, "Mn–Ir": 2.56}, "neighbours": {"Mn": "4 Ir at 2.56 Å, 4 Co at 2.57 Å and 6 Ga at 2.95 Å", "Fe": "4 Co at 2.54 Å, 4 Ir at 2.55 Å and 6 Ga at 2.95 Å", "Co": "2 Fe at 2.54 Å, 4 Ga (2 at 2.54 and 2 at 2.57 Å), 2 Mn at 2.57 Å and 6 Ir (1 at 2.90, 4 at 2.95 and 1 at 2.99 Å)", "Ir": "2 Fe at 2.55 Å, 4 Ga (2 at 2.55 and 2 at 2.56 Å), 2 Mn at 2.56 Å and 6 Co (1 at 2.90, 4 at 2.95 and 1 at 2.99 Å)", "Ga1": "4 Ir at 2.56 Å, 4 Co at 2.57 Å, 2 Fe at 2.95 Å and 4 Mn at 2.95 Å", "Ga2": "4 Co at 2.54 Å, 4 Ir at 2.55 Å, 2 Mn at 2.95 Å and 4 Fe at 2.95 Å"}, "lowest_mixture_of_other_formulas": [{"formula": "FeCoIrGa", "space_group": "F-43m", "share_of_atoms": 0.5, "formation_energy_eV_per_atom": -0.357, "structure_is_from": "OQMD"}, {"formula": "MnCoIrGa", "space_group": "F-43m", "share_of_atoms": 0.5, "formation_energy_eV_per_atom": -0.406, "structure_is_from": "OQMD"}], "energy_above_that_mixture_meV_per_atom": -3}, "structure": {"cell": {"a": 4.171, "c": 5.895}, "sites": [["Mn", "1a", 0, 0, 0], ["Fe", "1c", 0.5, 0.5, 0.5], ["Co", "2g", 0, 0.5, 0.2555], ["Ir", "2g", 0, 0.5, 0.7474], ["Ga", "1b", 0.5, 0.5, 0], ["Ga", "1d", 0, 0, 0.5]], "relaxed_in": "r²SCAN", "before_relaxation": {"source": "a calculated one from the Open Quantum Materials Database", "space_group": "P-4m2", "cell": {"a": 4.197, "c": 5.919}, "sites": [["Mn", "1a", 0, 0, 0], ["Fe", "1c", 0.5, 0.5, 0.5], ["Co", "2g", 0, 0.5, 0.255], ["Ir", "2g", 0, 0.5, 0.7479], ["Ga", "1b", 0.5, 0.5, 0], ["Ga", "1d", 0, 0, 0.5]]}}, "notes_on_the_results": {"notes": ["The formation energy is relative to antiferromagnetic δ-Mn (lower in r²SCAN than its usual form), ferromagnetic bcc Fe, ferromagnetic fcc Co (lower in r²SCAN than its usual form), fcc Ir and α-Ga."]}, "run_times": {"relaxation_and_ground_state": ["The learned potential PET-OMat, first guess at the structure, which DFT may not use (8 atoms): 13 s on 4 vCPUs (AMD EPYC).", "r²SCAN single point, 9 runs (spin-polarised): from 14 s (8 atoms, 96 k-points) to 41 s (8 atoms, 864 k-points) on 4 vCPUs (AMD EPYC), summing to 3.1 min.", "r²SCAN single point, 6 runs (16 atoms, spin-polarised): from 8 s (144 k-points, light settings) to 45 s (420 k-points) on 16 vCPUs (AMD EPYC), summing to 2.0 min.", "r²SCAN relaxation, 2 runs (spin-polarised): 15 s (8 atoms, 392 k-points, 5 steps) and 40 s (16 atoms, 200 k-points, 6 steps) on 16 vCPUs (AMD EPYC).", "r²SCAN single point with band energies (8 atoms, 864 k-points, bands at 207 k-points, spin-polarised): 29 s on 16 vCPUs (AMD EPYC).", "r²SCAN single point with density of states (8 atoms, 245 k-points, 1,960-point k-mesh for the density of states, spin-polarised): 15 s on 16 vCPUs (AMD EPYC).", "r²SCAN+SOC single point with density of states (8 atoms, 245 k-points, 1,960-point k-mesh for the density of states): 37 s on 16 vCPUs (AMD EPYC).", "Together these used 81 vCPU-minutes."]}}